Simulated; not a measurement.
{"subject": "Diffusion of one Zn adatom at an A step (with a square microfacet) of Cu(111)", "series": ["Adatoms at an A step (with a square microfacet) of Cu(111), in which the adatom changes", "Zn adatoms at an A step (with a square microfacet) of metals' close-packed faces, in which the substrate's metal changes"], "substrate": "The cell has Cu₈₀ and one adatom, in 10.07 × 10.38 Å at 90°, and is 23.7 Å high. It was cut from the fcc crystal (a = 3.561 Å in r²SCAN+rVV10), with close-packed rows along x, and its lowest 40 atoms are held. The slab is the vicinal (3 2 2) face, whose straight steps have no kinks and lie only four or five rows apart. The clean slab was relaxed in each semilocal method, also from one random shake, which found nothing lower by over 0.02 eV. No other reconstruction was tried, whatever the real face does.", "method": {"r²SCAN+rVV10": "Plane-wave PAW in the DFT code, with a cutoff of 450 eV (the middle of a smooth one), 3 × 3 k-points centred on Γ, Gaussian smearing of 0.15 eV extrapolated to zero, and a dipole correction. Sites and saddles were run without spin, unless a test of each found a lower magnetic state. Each site and saddle is converged to 0.03 eV/Å on DFT's own forces, and each saddle's DFT curvature along its path is negative or nearly zero, unless a doubt says otherwise. Forces had an SCF tolerance of 1e-6 eV an atom, which is looser than the default. Each energy had the default, and the program's search for lower electronic states.", "PBEsol": "Converged in the same way at its own lattice constant (+0.1%), with a cutoff of 420 eV. Its points began at r²SCAN+rVV10's, and it had no search of its own for other sites or paths.", "RPBE": "Converged in the same way at its own lattice constant (+3.2%), with a cutoff of 420 eV. Its points began at r²SCAN+rVV10's, and it had no search of its own for other sites or paths.", "search": "The learned potential PET-MAD-S v1.6.0, corrected to this case's 25 r²SCAN+rVV10 points, proposed the structures. From 18 unlike places it found 7 sites and traced 5 paths between sites, and 3 exchanges with one surface atom, of which DFT followed the lowest if it came within about 0.6 eV of the hops. Every energy here is DFT's, but which sites a saddle joins, and the stability of each point in other directions, rest on that corrected potential.", "left_out": "The energies have no zero-point or thermal part, and no spin–orbit coupling. The cell is neutral, and the surface has no defects but those named."}, "known_errors": ["Against 5 measured barriers along steps, r²SCAN+rVV10's median error is 35% (0.27 eV), and against 10 measured Ehrlich–Schwoebel barriers it is 0.15 eV (120% of their mean size), with 0.68 eV the worst. PBEsol's are 39% and 136%, and RPBE's 30% and 98%. Always guessing the median measured value would err by 18% and 0.05 eV (44%), so both miss our marks. It was noticed afterwards that one measured descent probably counts from a trap at the step's brink. Counted so, r²SCAN+rVV10's median error falls to 0.10 eV (85%), which still misses. Real steps have kinks, at which descent can be easier. On flat faces, mostly of metals, r²SCAN+rVV10's barriers have a median error of 26% against 87 measurements, which misses our mark of 20%.", "Against 26 measured adsorption energies of metal atoms, nearly all on metals, r²SCAN+rVV10's median error is 26% (0.53 eV; always guessing the measured median gives 15%), and it binds too strongly in 21. That misses our mark of 10%.", "A harder search from other starts, begun on another potential, was made for 7 random cases of this sort (1 slower one had not ended, and may do worse). It changed none of 27 barriers by over 0.03 eV, and 1 more had a value in only one of the searches. Rearranged structures are only met by chance, and it met one over 0.1 eV below the usual search's lowest in none of those cases.", "In 4 random cases at steps, one more layer with a finer k-mesh and more vacuum changed barriers by a mean of 0.02 eV (4% of their mean size) and at most 0.05 eV, and adsorption energies by a mean of 0.01 eV (1% or less of their mean size) and at most 0.01 eV. It changed one case's Ehrlich–Schwoebel barriers by more, from +0.09 to -0.06 eV by a hop, and from -0.07 to -0.16 by exchange. Wider terraces weren't tried. "], "meanings": "An adsorption energy is from the clean slab and the free atom, and is negative where the atom binds. The terrace's hop runs along the step, between the first and second rows behind the edge's own. A barrier for descending counts from the lowest site at the brink, or from the terrace's if the brink has none. An Ehrlich–Schwoebel barrier is the descent's saddle less that of the terrace's hop. In an exchange the adatom takes the place of an atom of the edge, and pushes it out to the step's foot. Exchange on the terrace and along the foot isn't covered, though on some (100) faces it is the terrace's easier move.", "energies_eV": {"barrier for hopping on the terrace": {"r²SCAN+rVV10": 0.056, "PBEsol": 0.055, "RPBE": 0.043}, "barrier for hopping along the step's foot": {"r²SCAN+rVV10": 0.28, "PBEsol": 0.278, "RPBE": 0.209}, "barrier for descending by a hop": {"r²SCAN+rVV10": 0.298, "PBEsol": 0.293, "RPBE": 0.154}, "Ehrlich–Schwoebel barrier, by a hop": {"r²SCAN+rVV10": 0.236, "PBEsol": 0.222, "RPBE": 0.092}, "barrier for descending by exchange": {"r²SCAN+rVV10": 0.386, "PBEsol": 0.405, "RPBE": 0.376}, "Ehrlich–Schwoebel barrier, by exchange": {"r²SCAN+rVV10": 0.324, "PBEsol": 0.334, "RPBE": 0.313}, "energy at the step's foot, from the terrace": {"r²SCAN+rVV10": -0.562, "PBEsol": -0.554, "RPBE": -0.372}, "adsorption energy at the step's foot": {"r²SCAN+rVV10": -2.08, "PBEsol": -1.971, "RPBE": -1.086}}, "agreement_between_methods": ["The barrier for hopping along the step's foot spans 0.071 eV among these 3 methods, or 28% of their mean size.", "The adsorption energy at the step's foot spans 0.994 eV among these 3 methods, or 58% of their mean size.", "Of descent by a hop and descent by exchange, descent by a hop is lower in r²SCAN+rVV10, PBEsol and RPBE.", "They agree on the sign of each energy that more than one of them gives."], "rates_per_second": {"about": "At 25, 100, 250 and 400 °C, for crossing one copy of that saddle from the site that its barrier counts from, by transition-state theory with no tunnelling or recrossing. Every method takes r²SCAN+rVV10's prefactors, which treat the adatom alone, on a held slab, as a quantum harmonic oscillator. The prefactors haven't been checked against measurements, and an error of 0.1 eV in a barrier changes a rate 49-fold at 25 °C and 5.6-fold at 400 °C.", "hopping on the terrace": {"prefactor": "1.6e12, 1.6e12, 1.6e12, 1.6e12 (from vibrations of 2.1, 2.3 and 4.8 THz at the site, and 2.9 and 4.9 THz across the saddle)", "note": "The barrier is under 3 kT from 25 °C in r²SCAN+rVV10, PBEsol and RPBE. The motion is then no longer by separate hops, and the rate is only a scale.", "r²SCAN+rVV10": "1.8e11, 2.8e11, 4.6e11, 6.0e11", "PBEsol": "1.9e11, 2.9e11, 4.7e11, 6.1e11", "RPBE": "3.0e11, 4.2e11, 6.1e11, 7.5e11", "fastest_over_slowest": "1.7, 1.5, 1.3, 1.3"}, "hopping along the step's foot": {"prefactor": "3.6e12, 3.6e12, 3.6e12, 3.6e12 (from vibrations of 3.0, 4.0 and 4.6 THz at the site, and 3.1 and 4.9 THz across the saddle)", "r²SCAN+rVV10": "6.7e7, 5.9e8, 7.2e9, 2.9e10", "PBEsol": "7.2e7, 6.3e8, 7.5e9, 3.0e10", "RPBE": "1.1e9, 5.4e9, 3.5e10, 9.7e10", "fastest_over_slowest": "16, 9.1, 4.8, 3.4"}, "descending by a hop": {"prefactor": "2.3e12, 2.3e12, 2.3e12, 2.3e12 (from vibrations of 2.2, 2.2 and 4.8 THz at the site, and 2.4 and 4.3 THz across the saddle)", "note": "The barrier is under 3 kT from 400 °C in RPBE. The motion is then no longer by separate hops, and the rate is only a scale.", "r²SCAN+rVV10": "2.2e7, 2.2e8, 3.1e9, 1.4e10", "PBEsol": "2.6e7, 2.6e8, 3.5e9, 1.5e10", "RPBE": "5.8e9, 1.9e10, 7.6e10, 1.6e11", "fastest_over_slowest": "2.7e2, 88, 24, 12"}, "descending by exchange": {"prefactor": "1.6e12, 1.6e12, 1.6e12, 1.6e12 (assumed to be that for hopping on the terrace, so these rates may be tenfold off or more)", "r²SCAN+rVV10": "4.7e5, 9.7e6, 3.0e8, 2.0e9", "PBEsol": "2.3e5, 5.4e6, 2.0e8, 1.5e9", "RPBE": "7.0e5, 1.3e7, 3.8e8, 2.4e9", "fastest_over_slowest": "3.1, 2.5, 1.9, 1.6"}}, "sites_and_saddles_in_r²SCAN+rVV10": {"terrace site": {"nearest_neighbours_A": "2 Cu at 2.40, 1 Cu at 2.42", "distance_beyond_the_edge's_row_A": -3.59, "height_over_the_edge's_row_A": 1.97, "most_displaced_atom_of_the_slab": "Cu, by 0.04 Å", "adatom's_Bader_charge_e": 0.2, "adatom's_Hirshfeld_moment_muB": 0.0, "change_in_the_work_function_eV": -0.36, "atoms_around_the_adatom_A": "Zn 0.00 0.00 0.00; Cu -1.29 0.29 -2.01; Cu 1.29 0.29 -2.01; Cu 0.00 -1.86 -1.55; Cu 0.00 2.40 -2.38; Cu 2.52 -1.83 -1.54; Cu -2.52 -1.83 -1.54; Cu 0.00 0.59 -4.14"}, "saddle on the terrace": {"energy_over_the_terrace_site_eV": 0.056, "nearest_neighbours_A": "2 Cu at 2.35, 1 Cu at 2.80", "distance_beyond_the_edge's_row_A": -3.18, "height_over_the_edge's_row_A": 1.97, "most_displaced_atom_of_the_slab": "Cu, by 0.10 Å", "adatom's_Bader_charge_e": 0.2, "adatom's_Hirshfeld_moment_muB": 0.0, "change_in_the_work_function_eV": -0.36, "adatom's_rough_share_of_the_motion_along_the_path": 0.98, "atoms_around_the_adatom_A": "Zn 0.00 0.00 0.00; Cu 0.68 -1.49 -1.68; Cu -0.64 0.73 -2.14; Cu -1.84 -1.39 -1.58; Cu 1.88 0.68 -2.02; Cu 0.64 2.82 -2.48; Cu -0.61 -3.54 -1.29; Cu -3.14 0.70 -2.08; Cu 3.18 -1.43 -1.64; Cu -0.61 -1.15 -3.80"}, "site at the brink": {"energy_over_the_terrace_site_eV": -0.005, "nearest_neighbours_A": "3 Cu at 2.41", "distance_beyond_the_edge's_row_A": -1.34, "height_over_the_edge's_row_A": 1.95, "most_displaced_atom_of_the_slab": "Cu, by 0.06 Å", "adatom's_Bader_charge_e": 0.18, "adatom's_Hirshfeld_moment_muB": 0.0, "change_in_the_work_function_eV": -0.35, "atoms_around_the_adatom_A": "Zn 0.00 0.00 0.00; Cu 1.28 0.40 -2.00; Cu -1.29 0.40 -2.00; Cu 0.00 -1.76 -1.65; Cu 2.51 -1.70 -1.63; Cu -2.52 -1.70 -1.63; Cu 0.00 2.50 -2.41; Cu 0.00 0.65 -4.14"}, "saddle of the descent by a hop": {"energy_over_the_terrace_site_eV": 0.293, "nearest_neighbours_A": "1 Cu at 2.39, 1 Cu at 2.40", "distance_beyond_the_edge's_row_A": 1.12, "height_over_the_edge's_row_A": 1.72, "most_displaced_atom_of_the_slab": "Cu, by 0.02 Å", "adatom's_Bader_charge_e": 0.15, "adatom's_Hirshfeld_moment_muB": 0.0, "change_in_the_work_function_eV": -0.29, "adatom's_rough_share_of_the_motion_along_the_path": 0.99, "atoms_around_the_adatom_A": "Zn 0.00 0.00 0.00; Cu 1.26 0.75 -1.89; Cu -1.27 0.75 -1.89; Cu -0.01 2.86 -2.25; Cu 1.25 -1.18 -3.48; Cu -1.26 -1.18 -3.48; Cu -0.01 0.96 -3.99"}, "saddle of the descent by exchange": {"energy_over_the_terrace_site_eV": 0.38, "nearest_neighbours_A": "1 Cu at 2.33, 1 Cu at 2.36, 1 Cu at 2.47, 1 Cu at 2.62", "distance_beyond_the_edge's_row_A": -0.62, "height_over_the_edge's_row_A": 1.4, "most_displaced_atom_of_the_slab": "Cu, by 1.16 Å, with its neighbours 1 Cu at 2.25, 1 Zn at 2.33, 1 Cu at 2.36, 1 Cu at 2.57, 1 Cu at 2.67 Å", "adatom's_Bader_charge_e": 0.15, "adatom's_Hirshfeld_moment_muB": 0.0, "change_in_the_work_function_eV": -0.16, "adatom's_rough_share_of_the_motion_along_the_path": 0.29, "atoms_around_the_adatom_A": "Zn 0.00 0.00 0.00; Cu -0.73 -1.91 -1.12; Cu 1.09 1.30 -1.63; Cu -1.46 1.22 -1.57; Cu 2.18 -0.84 -1.18; Cu -2.82 -0.81 -1.16; Cu 1.02 -0.70 -3.29; Cu -1.45 -0.70 -3.26; Cu -0.20 3.33 -2.02; Cu -0.21 1.46 -3.73; Cu 3.56 1.22 -1.59"}, "site at the step's foot": {"energy_over_the_terrace_site_eV": -0.562, "nearest_neighbours_A": "2 Cu at 2.44, 1 Cu at 2.48, 2 Cu at 2.50", "distance_beyond_the_edge's_row_A": 2.21, "height_over_the_edge's_row_A": -0.01, "most_displaced_atom_of_the_slab": "Cu, by 0.07 Å", "adatom's_Bader_charge_e": 0.2, "adatom's_Hirshfeld_moment_muB": 0.0, "change_in_the_work_function_eV": -0.08, "atoms_around_the_adatom_A": "Zn 0.00 0.00 0.00; Cu -1.31 0.21 -2.04; Cu 1.31 0.21 -2.04; Cu 0.00 -1.91 -1.58; Cu -1.25 2.13 -0.38; Cu 1.25 2.13 -0.38; Cu 0.00 2.38 -2.51; Cu -2.52 -1.91 -1.60; Cu 2.52 -1.91 -1.60"}, "saddle along the step's foot": {"energy_over_the_terrace_site_eV": -0.282, "nearest_neighbours_A": "1 Cu at 2.33, 1 Cu at 2.52, 2 Cu at 2.55", "distance_beyond_the_edge's_row_A": 2.64, "height_over_the_edge's_row_A": -0.0, "most_displaced_atom_of_the_slab": "Cu, by 0.15 Å", "adatom's_Bader_charge_e": 0.2, "adatom's_Hirshfeld_moment_muB": 0.0, "change_in_the_work_function_eV": -0.13, "adatom's_rough_share_of_the_motion_along_the_path": 0.95, "atoms_around_the_adatom_A": "Zn 0.00 0.00 0.00; Cu 0.00 0.66 -2.23; Cu 0.00 2.47 -0.48; Cu 1.25 -1.49 -1.65; Cu -1.25 -1.49 -1.65; Cu 2.52 0.63 -2.08; Cu -2.52 0.63 -2.08; Cu 2.51 2.54 -0.50; Cu -2.51 2.54 -0.50; Cu 0.00 -3.62 -1.27; Cu -1.26 2.79 -2.59; Cu 1.26 2.79 -2.59; Cu 0.00 -1.17 -3.87"}}, "clean_surface": {"work_function_eV": {"r²SCAN+rVV10": 4.75, "PBEsol": 4.77, "RPBE": 4.43}}, "free_atom": {"moment_muB": {"r²SCAN+rVV10": 0.0, "PBEsol": 0.0, "RPBE": 0.0}}, "run_times": ["r²SCAN+rVV10 relaxation of a bulk metal in the DFT code (1 atoms): 8 s on 8 vCPUs (AMD EPYC).", "r²SCAN+rVV10 relaxation of a clean slab (80 atoms): 405 s on 16 vCPUs (AMD EPYC).", "search for sites and paths on the learned potential PET-MAD-S v1.6.0 (81 atoms): 386 s on 8 vCPUs (AMD EPYC).", "r²SCAN+rVV10 single points that steer the search in the DFT code, 4 runs (81 atoms): 12 to 17 s each on one H100.", "search for sites and paths on the learned potential PET-MAD-S v1.6.0, corrected to the DFT points so far, 2 runs (81 atoms): 218 to 252 s each on 8 vCPUs (Intel Xeon).", "r²SCAN+rVV10 points that settle a minimum, and its search for lower states, in the DFT code, 3 runs (81 atoms): 39 to 60 s each on one H100.", "r²SCAN+rVV10 points that settle a saddle, and its search for lower states, in the DFT code, 4 runs (81 atoms): 43 to 56 s each on one H100.", "r²SCAN+rVV10 single point of a clean slab, with the search for lower states, in the DFT code (80 atoms): 380 s on 16 vCPUs (AMD EPYC).", "r²SCAN+rVV10 states of a free atom in the DFT code (1 atoms): 23 s on 8 vCPUs (AMD EPYC).", "r²SCAN+rVV10 single points for the adatom's vibrations in the DFT code, 6 runs (81 atoms): 22 to 36 s each on one H100.", "PBEsol relaxation of a bulk metal in the DFT code (1 atoms): 7 s on 8 vCPUs (AMD EPYC).", "PBEsol relaxation of a clean slab, 2 runs (80 atoms): 28 to 211 s each on 16 vCPUs (AMD EPYC).", "PBEsol single point of a clean slab, with the search for lower states, in the DFT code (80 atoms): 246 s on 16 vCPUs (AMD EPYC).", "PBEsol states of a free atom in the DFT code (1 atoms): 11 s on 8 vCPUs (AMD EPYC).", "PBEsol points that settle a minimum, and its search for lower states, in the DFT code, 3 runs (81 atoms): 30 to 33 s each on one H100.", "PBEsol points that settle a saddle, and its search for lower states, in the DFT code, 4 runs (81 atoms): 29 to 49 s each on one H100.", "RPBE relaxation of a bulk metal in the DFT code (1 atoms): 6 s on 8 vCPUs (AMD EPYC).", "RPBE relaxation of a clean slab, 2 runs (80 atoms): 34 to 251 s each on 16 vCPUs (AMD EPYC).", "RPBE single point of a clean slab, with the search for lower states, in the DFT code (80 atoms): 239 s on 16 vCPUs (AMD EPYC).", "RPBE states of a free atom in the DFT code (1 atoms): 7 s on 8 vCPUs (AMD EPYC).", "RPBE points that settle a minimum, and its search for lower states, in the DFT code, 3 runs (81 atoms): 27 to 39 s each on one H100.", "RPBE points that settle a saddle, and its search for lower states, in the DFT code, 4 runs (81 atoms): 31 to 49 s each on one H100."]}